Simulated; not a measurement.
{"formula": "PtAgZn6", "space_group": "P-6m2", "property": "plasma frequency and Fermi velocity", "method": {"name": "r²SCAN", "program": "The DFT code and BoltzTraP2 26.3.1", "known_error": "In our tests on 28 metals, its plasma frequencies missed the measured ones by 13% in the median and were mostly too high, most of all in the magnets Fe and FeSn, at 1.7 and 2.6 times the measured."}, "notes": ["BoltzTraP2 interpolated the bands from 152 irreducible k-points. The sums over the Fermi surface are at 300 K, without spin–orbit coupling. The plasma frequency is Drude's, unscreened. All electrons are taken to have one mean free path λ, which isn't calculated. Correlations that make electrons heavier are left out."], "values": {"plasma_frequency_eV": 7.78, "rms_fermi_velocity_1e5_m_per_s": 11.2, "resistivity_times_mean_free_path_1e-16_ohm_m2": 9.47, "lowest_plasma_frequency_eV": 7.51, "highest_plasma_frequency_eV": 8.29, "resistivity_times_mean_free_path_along_best_axis_1e-16_ohm_m2": 8.13, "resistivity_times_mean_free_path_along_worst_axis_1e-16_ohm_m2": 10.3}, "structure": {"cell": {"a": 5.466, "c": 4.428}, "sites": [["Pt", "1a", 0, 0, 0], ["Ag", "1d", "1/3", "2/3", 0.5], ["Zn", "3j", 0.5011, 0.4989, 0], ["Zn", "3k", 0.8338, 0.1662, 0.5]], "relaxed_in": "r²SCAN", "starting_structure": "a calculated one from the Alexandria database"}, "ground_state": {"method": "r²SCAN", "program": "dft", "energy_above_hull_meV_per_atom": 48, "magnetic_order": "none"}, "notes_on_the_results": {"notes": ["The plasma frequency is 7.51 eV in the ab plane and 8.29 along c, with a root mean square of 7.78. On their own k-mesh, these sums have 0.27 states per eV and atom at the Fermi level.", "The resistivity times λ is 10.3 × 10⁻¹⁶ Ω m² in the ab plane and 8.13 along c, with a harmonic mean of 9.47."]}, "run_times": {"this_property": ["r²SCAN single point with band energies, 2 runs (8 atoms, 441 k-points): 15 s (bands at 72 k-points) and 21 s (bands at 152 k-points) on 4 vCPUs (AMD EPYC).", "r²SCAN single point with band energies (8 atoms, 441 k-points, bands at 320 k-points): 16 s on 16 vCPUs (AMD EPYC).", "BoltzTraP2, band interpolation and Boltzmann transport, 2 runs (8 atoms, 5 bands): 13 s (72 irreducible k-points) and 18 s (152 irreducible k-points) on 4 vCPUs (AMD EPYC).", "Together these used 8.7 vCPU-minutes."]}}